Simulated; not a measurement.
{"formula": "Sc2Zn16Ge", "space_group": "R3m", "property": "plasma frequency and Fermi velocity", "method": {"name": "r²SCAN", "program": "The DFT code and BoltzTraP2 26.3.1", "known_error": "In our tests on 28 metals, its plasma frequencies missed the measured ones by 13% in the median and were mostly too high, most of all in the magnets Fe and FeSn, at 1.7 and 2.6 times the measured."}, "notes": ["BoltzTraP2 interpolated the bands from 1794 irreducible k-points. The sums over the Fermi surface are at 300 K, without spin–orbit coupling. The plasma frequency is Drude's, unscreened. All electrons are taken to have one mean free path λ, which isn't calculated. Correlations that make electrons heavier are left out."], "values": {"plasma_frequency_eV": 4.06, "rms_fermi_velocity_1e5_m_per_s": 6.07, "resistivity_times_mean_free_path_1e-16_ohm_m2": 19.5, "lowest_plasma_frequency_eV": 3.79, "highest_plasma_frequency_eV": 4.55, "resistivity_times_mean_free_path_along_best_axis_1e-16_ohm_m2": 17.4, "resistivity_times_mean_free_path_along_worst_axis_1e-16_ohm_m2": 20.8}, "structure": {"cell": {"a": 8.85, "c": 12.711}, "sites": [["Sc", "3a", 0, 0, 0], ["Sc", "3a", 0, 0, 0.3383], ["Zn", "3a", 0, 0, 0.5751], ["Zn", "9b", 0.1622, 0.8378, 0.5028], ["Zn", "9b", 0.1629, 0.8371, 0.1612], ["Zn", "9b", 0.1751, 0.8249, 0.8451], ["Zn", "18c", 0.0003, 0.3166, 0.6695], ["Ge", "3a", 0, 0, 0.7739]], "relaxed_in": "r²SCAN", "starting_structure": "a calculated one from the Alexandria database"}, "ground_state": {"method": "r²SCAN", "program": "dft", "energy_above_hull_meV_per_atom": 27, "magnetic_order": "none"}, "notes_on_the_results": {"notes": ["The plasma frequency is 3.79 eV in the ab plane and 4.55 along c, with a root mean square of 4.06. On their own k-mesh, these sums have 0.26 states per eV and atom at the Fermi level.", "The resistivity times λ is 20.8 × 10⁻¹⁶ Ω m² in the ab plane and 17.4 along c, with a harmonic mean of 19.5."]}, "run_times": {"this_property": ["r²SCAN single point with band energies, 9 runs (19 atoms, 175 k-points): from 17 s (bands at 44 k-points) to 8.2 min (bands at 1,794 k-points) on 16 vCPUs, summing to 20 min.", "BoltzTraP2, band interpolation and Boltzmann transport, 5 runs (19 atoms): from 4 s (4 bands, 44 irreducible k-points) to 25 s (6 bands, 1,794 irreducible k-points) on 4 vCPUs, summing to 48 s.", "Together these used 5.5 vCPU-hours."]}}